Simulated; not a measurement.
{"formula": "Ca8Pd2Cu", "space_group": "Cm", "property": "orbital make-up of the electronic states", "method": {"name": "r²SCAN, with Löwdin's projections of the states", "program": "our DFT code", "known_error": "In our tests on 61 crystals, our DFT code and VASP agreed within 0.05 eV on a centre and 1 point on a share nine times in ten, but another choice of orbitals often changes a share by 10 to 60% of itself, and typically moves a centre by 0.1 eV, or by 0.3 for an early metal's d and 0.7 for a metal's p."}, "notes": ["Our DFT code projects the states on free atoms' orbitals, made orthogonal by Löwdin's method, and our own script averages over energy, so counts and shares are approximate.", "A shell's centre is the mean energy of the middle 80% of its filled states, over all its element's atoms, and its marks are the means around their 10% and 90% points. Its count includes its share of the bonds, so a formally empty shell has one too.", "Energies are from the Fermi level, and states are counted down to −12 eV. A shell may have gaps between its marks, so its centre is a mean and needn't be a level. Weight in a distant band can pull a mark far out, and the centre too.", "Densities of states are of both spins, and are converged to about 5%, except beside narrow peaks and in dips. Those at the Fermi level are averaged over about 0.1 eV, so beside a steep edge they take in its tail.", "The empty d shell of Ca is projected on for the shares, and not for the counts.", "The d shell of Ca is wide enough to take in part of the neighbours' states, so its weight at the Fermi level can be too high."], "caution": "Some of these results are doubtful; see the notes after them.", "values": {"filled_shells": {"Pd 4d": {"electrons_per_atom": 9.7, "centre_eV": -3.04, "lower_mark_eV": -3.3, "upper_mark_eV": -2.8}, "Cu 3d": {"electrons_per_atom": 9.9, "centre_eV": -2.87, "lower_mark_eV": -3.0, "upper_mark_eV": -2.8}}, "states_at_the_fermi_level_per_eV_per_atom": 0.64, "mean_states_per_eV_per_atom_in_ranges_from_the_fermi_level": {"−1.5 to 0 eV": 0.51, "−0.3 to 0 eV": 0.5, "0 to 0.3 eV": 0.77, "0 to 1.5 eV": 1.06}, "shares_at_the_fermi_level_percent": {"Ca 3d": 57, "Pd 4d": 2, "Cu 3d": 1, "the rest": 40}, "states_at_the_fermi_level_per_eV_per_atom_of_its_element": {"Ca 3d": 0.5, "Pd 4d": 0.074, "Cu 3d": 0.044}}, "structure": {"cell": {"a": 8.804, "b": 13.093, "c": 6.279, "beta": 107.58}, "sites": [["Ca", "2a", 0, 0, 0], ["Ca", "2a", 0.2735, 0, 0.6143], ["Ca", "4b", 0.1316, 0.2827, 0.7985], ["Ca", "4b", 0.3412, 0.3677, 0.3916], ["Ca", "4b", 0.4292, 0.1337, 0.1961], ["Pd", "4b", 0.1403, 0.1866, 0.313], ["Cu", "2a", 0.6343, 0, 0.9915]], "relaxed_in": "r²SCAN", "starting_structure": "a calculated one from the Alexandria database"}, "ground_state": {"method": "r²SCAN", "program": "our DFT code", "energy_above_hull_meV_per_atom": 88, "magnetic_order": "none"}, "notes_on_the_results": {"notes": ["Within 1.5 eV of the Fermi level the density of states, per eV and atom and averaged over about 0.1 eV, is highest (1.57) at +1.40 eV. Within 1.5 eV of the Fermi level it is lowest (0.41) at −1.00 eV.", "The rest of the states lies in shells that aren't named, such as most elements' outer s, or in no orbital, as between the atoms. At the Fermi level it is so large that the named shells are a poor description. Most metals' empty p shells aren't projected on, so their neighbours' counts and shares take in part of that weight."]}, "run_times": {"this_property": ["Our DFT code, r²SCAN single point with density of states, 2 runs (11 atoms, 150 k-points, 1,100-point k-mesh for the density of states): 87 s to 2.4 min each on 16 vCPUs.", "Of these, the runs added for the analysis of the shells (methods run: r²SCAN) used 39 vCPU-minutes.", "Of these, the runs added for the analysis of the Fermi level (methods run: r²SCAN) used 23 vCPU-minutes.", "A calculation may also rest on runs that weren't added for it."]}}